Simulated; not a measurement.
{"formula": "CaIn2F8", "space_group": "C2/m", "property": "electric field gradients and quadrupole couplings", "method": {"name": "r²SCAN", "program": "dft", "known_error": "In our tests on 74 crystals, 83 quadrupole couplings of various elements lay typically 10% from the measured ones, and within 25% four times in five, though small ones can be far off."}, "notes": ["The gradients are for atoms at rest. Vzz is the tensor's principal value of largest size. A coupling is the size of eQVzz/h, for the isotope's tabulated quadrupole moment Q (Stone, IAEA, INDC(NDS)-0833, 2021). A site's number counts its element's sites in the structure's order.", "Spin–orbit coupling is left out, which can move the gradients at and beside In. In our tests it moved some heavy elements' by next to nothing, and Bi's in Bi₂Se₃ by over half.", "The remaining notes are on the crystal's structure and ground state.", "The gap of a halide in r²SCAN is typically 25 to 35% too narrow, by our tests."], "structure": {"cell": {"a": 8.886, "b": 6.689, "c": 5.512, "beta": 103.21}, "sites": [["Ca", "2a", 0, 0, 0], ["In", "4i", 0.3192, 0, 0.5561], ["F", "4i", 0.1883, 0, 0.811], ["F", "4i", 0.438, 0, 0.2683], ["F", "8j", 0.1433, 0.1921, 0.3206]], "relaxed_in": "r²SCAN", "starting_structure": "a calculated one from the Alexandria database"}, "values": {"sites": {"Ca": {"Vzz_1e21_V_per_m2": 4.9, "asymmetry": 0.64, "isotope": "43Ca", "quadrupole_coupling_size_MHz": 4.84, "highest_NQR_line_MHz": 0.993}, "In": {"Vzz_1e21_V_per_m2": -9.02, "asymmetry": 0.17, "Vzz_axis": "towards a neighbouring F", "isotope": "115In", "quadrupole_coupling_size_MHz": 168, "highest_NQR_line_MHz": 28.0}, "F1": {"Vzz_1e21_V_per_m2": 9.82, "asymmetry": 0.03}, "F2": {"Vzz_1e21_V_per_m2": 8.3, "asymmetry": 0.78}, "F3": {"Vzz_1e21_V_per_m2": -6.67, "asymmetry": 0.66}}}, "ground_state": {"method": "r²SCAN", "program": "dft", "energy_above_hull_meV_per_atom": 33, "magnetic_order": "none"}, "notes_on_the_results": {"notes": ["By Löwdin's projections, In's p orbital along the axis of Vzz holds 0.32 electrons, and the two across it 0.32 each on average. These counts move charge from anions to cations, so they compare only between sites with like neighbours, and to about 0.03 electron. In our tests an imbalance of under 0.2 electron followed the gradient poorly."]}, "run_times": {"this_property": ["r²SCAN single point with electric field gradients (11 atoms, 245 k-points): 11 s on 4 vCPUs (AMD EPYC).", "r²SCAN single point (11 atoms, 245 k-points): 18 s on 4 vCPUs (AMD EPYC).", "Together these used 1.9 vCPU-minutes."]}}